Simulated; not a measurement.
{"formula": "Ag2SiS3", "space_group": "Cc", "property": "surface energy and band edges", "of": {"face": "(1 1 0)", "terminations": ["half a plane of Ag, with S at 0.99 Å beneath it as cut", "half a plane of Ag, with S at 0.30 Å and Ag at 0.74 Å beneath it as cut"]}, "method": {"name": "r²SCAN on a slab", "program": "dft"}, "notes": ["The cut leaves half of one plane on each side, and a face that ends in a whole plane can have very different values.", "The cut breaks 11.2 Ag–S (2.51 to 2.64 Å) bonds per nm², for the two new faces together.", "The slab's two sides differ, so its energy and stress are their means, and any pair of numbers is in the order of the terminations.", "The slab is bare and stoichiometric. A learned potential (PET-OMat) chose its cut.", "The remaining notes are on the crystal's structure and ground state.", "r²SCAN puts Cu's and Ag's filled d levels too high, so such a compound's gap is typically 0.6 to 1.1 eV too narrow, and can close."], "caution": "Some of these results are doubtful; see the notes after them.", "values": {"mean_surface_energy_J_per_m2": null, "ionisation_energy_eV": null, "electron_affinity_eV": null}, "structure": {"cell": {"a": 6.601, "b": 12.344, "c": 6.428, "beta": 103.86}, "sites": [["Ag", "4a", 0, 0.0999, 0], ["Ag", "4a", 0.0319, 0.2621, 0.5146], ["Si", "4a", 0.4778, 0.0792, 0.4841], ["S", "4a", 0.1036, 0.4399, 0.3373], ["S", "4a", 0.1292, 0.282, 0.9156], ["S", "4a", 0.1543, 0.0806, 0.4098]], "relaxed_in": "r²SCAN", "starting_structure": "a calculated one from the Open Quantum Materials Database", "slab": {"atoms": 72, "thickness_A": 17.1, "surface_cell": {"a": 7.0, "b": 12.86, "gamma": 83.5}}}, "ground_state": {"method": "r²SCAN", "program": "dft", "energy_above_hull_meV_per_atom": 14, "magnetic_order": "none"}, "notes_on_the_results": {"notes": ["As cut, the slab has an electric field inside, from a polar cut or from charge that passes between its sides, and it wasn't relaxed. Another termination of this face needn't have one. Such a field tilts a slab's levels, and makes its energy depend on its thickness. So its figures are unreliable, and none is given as a value.", "The remaining notes are on the crystal's structure and ground state.", "Started from a learned potential's guess instead, DFT relaxes the crystal into another form, with space group Cc and 20.89 Å³ per atom, which is 10 meV per atom lower.", "Another structure of this formula, one from the Materials Project in space group P2_1/c, lies 11 meV per atom below the crystal."], "on_the_method": {"known_error": "None applies, since it gives no value."}}, "run_times": {"this_property": ["The learned potential PET-OMat, first guess at the structure, which DFT may not use (12 atoms): 9 s on 4 vCPUs (AMD EPYC).", "The learned potential PET-OMat, screening and relaxations of candidate slabs, 5 runs (at most 128 atoms): from 81 s (1 face) to 7.7 min (14 faces) on 16 vCPUs (AMD EPYC), summing to 15 min.", "r²SCAN single point, 17 runs: from 12 s (24 atoms, 36 k-points) to 5.1 min (120 atoms, 35 k-points, cell with vacuum) on 16 vCPUs, summing to 32 min.", "r²SCAN single point, 9 runs: from 18 s (12 atoms, 4×4×4 k-mesh) to 51 s (24 atoms, 16 k-points, cell with vacuum) on 4 vCPUs (Intel Xeon), summing to 4.8 min.", "r²SCAN relaxation in a fixed cell, 3 runs (9 k-points, cell with vacuum): from 25 s (24 atoms, 7 steps) to 41 s (36 atoms, 8 steps) on 16 vCPUs (Intel Xeon), summing to 93 s.", "r²SCAN single point with band energies (36 atoms, 16 k-points, bands at 20 k-points, cell with vacuum): 93 s on 16 vCPUs (Intel Xeon).", "r²SCAN single point with band energies, 2 runs (12 atoms, bands at 1 k-point): 19 s (36 k-points) and 21 s (30 k-points) on 4 vCPUs (Intel Xeon).", "HSE06 single point with band energies (12 atoms, 36 k-points, bands at 2 k-points): 24 s on 16 vCPUs (Intel Xeon).", "HSE06 single point (24 atoms, 4 k-points, cell with vacuum): 17 s on 16 vCPUs (Intel Xeon).", "Together these used 14 vCPU-hours.", "These runs were for 9 cuts of its faces together."]}}